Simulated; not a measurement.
{"subject": "Diffusion of one Co adatom on Co(0001) under 3% of biaxial tension", "series": ["Adatoms on Co(0001) under 3% of biaxial tension, in which the adatom changes", "Co adatoms on Co(0001), under strain, in which the biaxial strain changes"], "substrate": "The cell has Co₆₄ and one adatom, in 10.36 × 10.36 Å at 60°, and is 22.0 Å high. It was cut from the hcp crystal (a = 2.516 Å in RPBE, and r²SCAN+rVV10's c/a of 1.626), with close-packed rows along x, and its lowest 32 atoms are held. In RPBE the slab's moments of over 0.3 μB are all parallel. The clean slab was relaxed in each semilocal method, also from one random shake, which found nothing lower by over 0.02 eV. No other reconstruction was tried, whatever the real face does.", "method": {"RPBE": "Plane-wave PAW in the DFT code, with a cutoff of 420 eV (the middle of a smooth one), 3 × 3 k-points centred on Γ, Gaussian smearing of 0.15 eV extrapolated to zero, and a dipole correction. Spin is collinear, with a free moment. Each site and saddle is converged to 0.03 eV/Å on DFT's own forces, and each saddle's DFT curvature along its path is negative or nearly zero, unless a doubt says otherwise. Forces had an SCF tolerance of 1e-6 eV an atom, which is looser than the default. Each energy had the default, and the program's search for lower electronic states. In a magnetic slab that search keeps the order of the slab's moments.", "r²SCAN+rVV10": "Converged in the same way at its own lattice constant (-2.1%), with a cutoff of 510 eV. Its points began at RPBE's, and it had no search of its own for other sites or paths.", "search": "The learned potential PET-OMat-S v1.0.0, corrected to this case's 12 RPBE points, proposed the structures. From 6 unlike places it found 2 sites and traced 2 paths between sites, and 4 exchanges with one surface atom, of which DFT followed the lowest if it came within about 0.6 eV of the hops. Every energy here is DFT's, but which sites a saddle joins, and the stability of each point in other directions, rest on that corrected potential.", "left_out": "The energies have no zero-point or thermal part, and no spin–orbit coupling. The cell is neutral, and the surface has no defects but those named."}, "known_errors": ["No measurement on a strained, capped, alloyed or partly covered metal was compared. Against 87 measured barriers on flat faces, mostly of metals, r²SCAN+rVV10's median error is 26% (0.08 eV), more often too high than too low, which misses our mark of 20%. Between cases that share an adatom or a substrate and differ by over 0.1 eV, it has the right order in 169 of 186 pairs, with a mean error of 47% of the mean difference. The measurements have errors too, and those of different laboratories sometimes differ severalfold. On the 67 that all three have, the median errors are 25% in r²SCAN+rVV10, 26% in PBEsol and 19% in RPBE.", "Against 26 measured adsorption energies of metal atoms, nearly all on metals, r²SCAN+rVV10's median error is 26% (0.53 eV; always guessing the measured median gives 15%), and it binds too strongly in 21. That misses our mark of 10%.", "A harder search from other starts, begun on another potential, was made for 24 random cases of this sort. It changed none of 31 barriers by over 0.03 eV, and 2 more had a value in only one of the searches. Rearranged structures are only met by chance, and it met one over 0.1 eV below the usual search's lowest in 1 of those cases. In one its lowest site was 1.6 eV (20%) higher.", "In 15 random cases on flat metals, two more layers with a finer k-mesh and more vacuum changed barriers by a mean of 0.01 eV (2% of their mean size) and at most 0.03 eV, and adsorption energies by a mean of 0.04 eV (1% or less of their mean size) and at most 0.14 eV. In 1 case the larger cell gave no barrier. In one more the two cells' lowest sites were unlike structures, 2.8 eV apart.", "In 11 random cases on flat metals, a wider cell changed barriers by a mean of 0.01 eV (3% of their mean size) and at most 0.07 eV, and adsorption energies by a mean of 0.04 eV (1% of their mean size) and at most 0.11 eV. In one more the two cells' lowest sites were unlike structures, 1.1 eV apart."], "meanings": "An adsorption energy is from the clean slab and the free atom, and is negative where the atom binds. A barrier for hopping is the highest saddle on the lowest route that was found from the adatom's lowest site to a copy of it, less that site's energy. A structure counts as rearranged, and not as a site, if an atom of the slab has left its place, or if the adatom lies over 2 Å below where it would touch the slab from above (by covalent radii).", "energies_eV": {"barrier for hopping, in the easiest direction": {"RPBE": 0.138, "r²SCAN+rVV10": 0.056}, "adsorption energy": {"RPBE": -3.436, "r²SCAN+rVV10": -3.961}}, "rates_per_second": {"about": "At 25, 100, 250 and 400 °C, for crossing one copy of that saddle from the site that its barrier counts from, by transition-state theory with no tunnelling or recrossing. Every method takes RPBE's prefactors, which treat the adatom alone, on a held slab, as a quantum harmonic oscillator. The prefactors haven't been checked against measurements, and an error of 0.1 eV in a barrier changes a rate 49-fold at 25 °C and 5.6-fold at 400 °C.", "hopping, in the easiest direction": {"prefactor": "2.7e12, 2.7e12, 2.7e12, 2.7e12 (from vibrations of 3.4, 3.4 and 6.5 THz at the site, and 4.3 and 6.4 THz across the saddle)", "RPBE": "1.3e10, 3.7e10, 1.3e11, 2.5e11", "r²SCAN+rVV10": "3.1e11, 4.8e11, 7.9e11, 1.0e12"}}, "routes_in_RPBE": {"barrier for hopping, in the easiest direction": "Routes of this height span the whole plane. On the corrected potential one of them has 2 moves, of 1.5 and 1.5 Å, and advances by (2.6, 0.0) Å."}, "sites_and_saddles_in_RPBE": {"lowest site": {"place": "an hcp hollow (above an atom of the second layer)", "nearest_neighbours_A": "3 Co at 2.28", "height_over_the_clean_slab's_outermost_atom_A": 1.69, "most_displaced_atom_of_the_slab": "Co, by 0.07 Å", "adatom's_Bader_charge_e": 0.03, "adatom's_Hirshfeld_moment_muB_along_the_top_layer's": 2.16, "change_in_the_work_function_eV": -0.36, "atoms_around_the_adatom_A": "Co 0.00 0.00 0.00; Co -1.35 -0.78 -1.67; Co 1.35 -0.78 -1.67; Co 0.00 1.56 -1.67; Co 0.00 -2.98 -1.67; Co -2.58 1.49 -1.67; Co 2.58 1.49 -1.67; Co 0.00 0.00 -3.60"}, "saddle of the hop": {"energy_over_the_lowest_site_eV": 0.138, "place": "0.2 Å from a bridge", "nearest_neighbours_A": "2 Co at 2.24, 1 Co at 2.55", "height_over_the_clean_slab's_outermost_atom_A": 1.7, "most_displaced_atom_of_the_slab": "Co, by 0.13 Å", "adatom's_Bader_charge_e": 0.02, "adatom's_Hirshfeld_moment_muB_along_the_top_layer's": 2.18, "change_in_the_work_function_eV": -0.38, "adatom's_rough_share_of_the_motion_along_the_path": 0.91, "atoms_around_the_adatom_A": "Co 0.00 0.00 0.00; Co 0.89 1.13 -1.72; Co -0.53 -1.33 -1.72; Co -1.72 0.99 -1.61; Co 2.06 -1.19 -1.63; Co -0.48 3.28 -1.70; Co -3.08 -1.22 -1.70; Co 0.82 -0.47 -3.62; Co 3.42 1.03 -1.70; Co 0.82 -3.48 -1.70; Co -1.78 -0.47 -3.63; Co -0.49 1.77 -3.63"}, "other site 1": {"energy_over_the_lowest_site_eV": 0.108, "place": "an fcc hollow (above no atom of the second layer)", "nearest_neighbours_A": "3 Co at 2.30", "height_over_the_clean_slab's_outermost_atom_A": 1.74, "most_displaced_atom_of_the_slab": "Co, by 0.05 Å", "adatom's_Bader_charge_e": 0.03, "adatom's_Hirshfeld_moment_muB_along_the_top_layer's": 2.18, "change_in_the_work_function_eV": -0.39, "atoms_around_the_adatom_A": "Co 0.00 0.00 0.00; Co 0.00 -1.54 -1.71; Co 1.33 0.77 -1.71; Co -1.33 0.77 -1.71; Co 2.58 -1.49 -1.72; Co -2.58 -1.49 -1.72; Co 0.00 2.98 -1.72; Co 1.30 -0.75 -3.67; Co -1.30 -0.75 -3.67; Co 0.00 1.50 -3.67"}}, "clean_surface": {"work_function_eV": {"RPBE": 4.61, "r²SCAN+rVV10": 4.91}, "top_layer's_d_band_centre_from_the_Fermi_level_eV": {"RPBE": {"Co": -1.32}}, "largest_Hirshfeld_moment_of_an_atom_muB": {"RPBE": 1.84, "r²SCAN+rVV10": 1.9}}, "free_atom": {"moment_muB": {"RPBE": 3.0, "r²SCAN+rVV10": 3.0}}, "run_times": ["r²SCAN+rVV10 relaxation of a bulk metal in the DFT code (2 atoms): 14 s on 8 vCPUs (AMD EPYC).", "r²SCAN+rVV10 relaxation of a clean slab (64 atoms): 329 s on 16 vCPUs (AMD EPYC).", "RPBE relaxation of a bulk metal in the DFT code (2 atoms): 13 s on 8 vCPUs (AMD EPYC).", "RPBE relaxation of a clean slab, 2 runs (64 atoms): 28 to 183 s each on 16 vCPUs (AMD EPYC).", "search for sites and paths on the learned potential PET-OMat-S v1.0.0 (65 atoms): 153 s on 8 vCPUs (AMD EPYC).", "RPBE single points that steer the search in the DFT code, 3 runs (65 atoms): 34 to 67 s each on 16 vCPUs (AMD EPYC).", "search for sites and paths on the learned potential PET-OMat-S v1.0.0, corrected to the DFT points so far, 4 runs (65 atoms): 68 to 151 s each on 8 vCPUs (AMD EPYC).", "RPBE points that settle a minimum, and its search for lower states, in the DFT code, 2 runs (65 atoms): 144 to 163 s each on 16 vCPUs (AMD EPYC).", "RPBE points that settle a saddle, and its search for lower states, in the DFT code (65 atoms): 203 s on 16 vCPUs (AMD EPYC).", "RPBE single point of a clean slab, with the search for lower states, in the DFT code (64 atoms): 162 s on 16 vCPUs (AMD EPYC).", "RPBE states of a free atom in the DFT code (1 atoms): 30 s on 8 vCPUs (AMD EPYC).", "RPBE single points for the adatom's vibrations in the DFT code, 2 runs (65 atoms): 187 to 190 s each on 16 vCPUs (AMD EPYC).", "r²SCAN+rVV10 single point of a clean slab, with the search for lower states, in the DFT code (64 atoms): 277 s on 16 vCPUs (AMD EPYC).", "r²SCAN+rVV10 states of a free atom in the DFT code (1 atoms): 152 s on 8 vCPUs (AMD EPYC).", "r²SCAN+rVV10 points that settle a minimum, and its search for lower states, in the DFT code, 2 runs (65 atoms): 312 to 378 s each on 16 vCPUs (AMD EPYC).", "r²SCAN+rVV10 points that settle a saddle, and its search for lower states, in the DFT code (65 atoms): 500 s on 16 vCPUs (AMD EPYC)."]}